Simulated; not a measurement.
{"molecule": "GeHMeCl2", "what": "The cross section and rate for the ionisation of dichloro(methyl)germane by electrons, with its polarisability, in the gas", "formula": "CH4Cl2Ge", "ligands": {"Me": "methyl"}, "about": "Each species is calculated as one molecule in vacuum, in its lowest form found. Molecules are chosen to fill series, and some have never been made.", "series": ["The ions of GeHMeClₙ, in the gas"], "method": {"structure": "The lowest form found of the neutral, a singlet, from starts that the learned potential OrbMol-v2 proposed. It was relaxed in ωB97X-D3(BJ), in PySCF.", "cross_section": "The binary-encounter-Bethe (BEB) model of Kim and Rudd (Phys. Rev. A 50, 3954), a formula with no fitted constant, on the binding and kinetic energies of Hartree–Fock orbitals from PySCF 2.15.1. Those are in def2-TZVP. The level with the largest share (95%) of the orbital that ωB97X-D3(BJ)'s ion lacks is moved to ωB97M-V's vertical ionisation energy, as is any that lies above that, and the others keep Hartree–Fock's energies, which are often too deep. The rates depend strongly on those levels, so they're rougher than the peak. It's the total over all the ions that a collision gives, but leaves out excitation followed by autoionisation. Orbitals of like energies are listed together. Atoms beyond Ne have that basis uncontracted, and SBKJC core potentials, after Huo and Kim (Chem. Phys. Lett. 319, 576). Ionisation from those cores is left out.", "on_G₀W₀'s_levels": "The same sum, on ωB97X-D3(BJ)'s orbitals in that basis, with their binding energies from PySCF's G₀W₀ (density-fitted, by analytic continuation), and with no level moved. Each estimates a band of the photoelectron spectrum, without spin–orbit coupling, though beyond about 20 eV a real band often breaks up into satellites. Levels that DFT puts deeper than 40 eV only keep DFT's energies, and are marked so. A level's make-up is Löwdin's, in the free atoms' orbitals.", "dipole_and_polarisability": "ωB97M-V without its VV10 term, in PySCF, with all electrons in x2c-TZVPPall and diffuse functions. The polarisability is the electronic part alone, from the dipole in small static fields."}, "checks_against_measurements": ["On 13 measured peak cross sections of main-group molecules (etchants, CO2 and halides of Si, Ga, Ge and Sn), BEB on Hartree–Fock's levels is off by a mean of 1.54 Å² (20.6%), and it misses the limits that were set beforehand (20% in values, 50% in their differences, and 85% of those with the right sign). Its mean signed error is -9.8%, and its largest is 3.71 Å². Its differences between related molecules are 38% off, and 10 of the 11 that are clearly not zero have the right sign. On those 13, BEB on G₀W₀'s levels is off by 22.7%, and misses the limits too. On 7 more (alcohols, oxides of nitrogen and C2H2), which are too few to judge, the two are off by 12.5% and 20.6%, or 16.1% and 19.5% with a rough value for SiMe4.", "The rates, and the cross sections away from the peak, aren't checked.", "On 240 measured photoelectron bands up to 20 eV, of 50 small closed-shell molecules with no metal (matched in order), G₀W₀ is off by a mean of 0.24 eV (1.6%) and at most 1.0 eV, which passes the limit of 3% that was set beforehand. On 58 measured first bands of closed shells, many with heavy atoms, G₀W₀ is off by a mean of 0.15 eV (1.3%) and at most 0.5 eV, which passes the limit of 3% that was set beforehand. Radicals' aren't checked.", "On 16 measured polarisabilities (of hydrides, halides, three metallocenes and OsO4), ωB97M-V is off by a mean of 0.31 Å³ (3.6%), which passes the limit of 6% that was set beforehand, as do its trends. It had no case like this one, so this counts as unchecked."], "vertical_ionisation_energy_eV": {"ωB97M-V": 11.05, "PBE0-D3(BJ)": 10.69, "r²SCAN-D4": 10.45, "B2GP-PLYP-D3(BJ)": 10.97, "CCSD(T)": 11.16}, "Hartree–Fock_orbitals_[binding_eV,kinetic_eV,electrons]": [[11.9, 24.8, 2, "moved to the ionisation energy"], [12.3, 24.2, 2], [12.6, 23.1, 4], [14.1, 22.1, 4], [14.4, 19.4, 2], [16.2, 24.3, 4], [19.5, 15.5, 2], [26.5, 31.4, 2], [29.3, 14.7, 2], [30.1, 13.2, 2], [306.1, 435.9, 2]], "BEB_cross_section_Å²": {"12 eV": 0.113, "15 eV": 1.32, "20 eV": 4.34, "30 eV": 8.51, "50 eV": 11.8, "70 eV": 12.3, "100 eV": 11.8, "200 eV": 9.1, "500 eV": 5.2, "1000 eV": 3.11}, "its_peak": {"eV": 70, "Å²": 12.3}, "BEB_rate_coefficient_for_Maxwellian_electrons_m³_per_s": {"kT = 2 eV": {"value": 1.8e-16, "with_the_methods'_highest_and_lowest_ionisation_energies": [1.7e-16, 2.1e-16]}, "kT = 3 eV": {"value": 1.9e-15, "with_the_methods'_highest_and_lowest_ionisation_energies": [1.9e-15, 2.1e-15]}, "kT = 5 eV": {"value": 1.5e-14, "with_the_methods'_highest_and_lowest_ionisation_energies": [1.4e-14, 1.5e-14]}, "kT = 10 eV": {"value": 8.3e-14, "with_the_methods'_highest_and_lowest_ionisation_energies": [8.3e-14, 8.5e-14]}}, "on_G₀W₀'s_levels": {"G₀W₀_levels_[binding_eV,kinetic_eV,electrons,make-up]": [[11.3, 25.1, 2, "62% Cl 3p"], [11.6, 24.4, 2, "99% Cl 3p"], [12.0, 23.4, 4, "93% Cl 3p"], [13.4, 22.5, 4, "62% Cl 3p"], [13.6, 20.0, 2, "36% Cl 3p, 28% H 1s"], [15.3, 24.1, 4, "52% C 2p, 32% H 1s"], [18.1, 16.1, 2, "32% Ge 4s, 22% Cl 3p"], [23.4, 31.8, 2, "49% C 2s, 34% H 1s"], [24.7, 14.8, 2, "87% Cl 3s"], [25.4, 13.0, 2, "75% Cl 3s"], [280.1, 435.5, 2, "99% C 1s", "DFT's"]], "BEB_cross_section_Å²": {"12 eV": 0.12, "15 eV": 1.75, "20 eV": 5.15, "30 eV": 9.73, "50 eV": 13.1, "70 eV": 13.6, "100 eV": 12.9, "200 eV": 9.86, "500 eV": 5.59, "1000 eV": 3.34}, "its_peak": {"eV": 67, "Å²": 13.6}, "BEB_rate_coefficient_for_Maxwellian_electrons_m³_per_s": {"kT = 2 eV": 2.3e-16, "kT = 3 eV": 2.3e-15, "kT = 5 eV": 1.7e-14, "kT = 10 eV": 9.5e-14}, "agreement": "Its first level, at 11.32 eV, is 2% above ωB97M-V's vertical ionisation energy without its spin–orbit shift. Its peak is 10% above that on Hartree–Fock's levels, and its rate at kT = 3 eV is 24% above theirs."}, "in_ωB97M-V": {"dipole_moment_D": 2.74, "mean_polarisability_Å³": 10.6}, "atoms_in_ωB97X-D3(BJ)_Å": "Ge 0.000 0.000 0.000; H 0.280 -0.788 -1.277; C -1.789 -0.091 0.712; H -1.839 0.513 1.618; H -2.499 0.295 -0.020; H -2.037 -1.126 0.954; Cl 1.367 -0.695 1.497; Cl 0.482 2.053 -0.385", "run_times": ["ωB97X-D3(BJ) relaxations of a neutral species, with its vibrations, and its single points in four functionals and with spin–orbit coupling, and its ions at that structure, its Hartree–Fock orbitals and its dipole in small fields, in PySCF (8 atoms): 459 s on 4 vCPUs (AMD EPYC).", "ωB97X-D3(BJ) single points of a neutral and its cation, with the neutral's Hartree–Fock orbitals and G0W0 levels, in PySCF (8 atoms): 83 s on 4 vCPUs (Intel Xeon)."]}